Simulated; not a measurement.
{"formula": "Tl2SrO4", "space_group": "Pnma", "property": "lattice thermal conductivity", "of": {"temperature_K": 600}, "method": {"name": "the phonons' Boltzmann equation with three-phonon, four-phonon and isotope scattering, and wave-like tunnelling between branches, on forces from r²SCAN", "program": "Our DFT code, phono3py 4.13 and FourPhonon 1.3, with our own scripts for the force constants", "known_error": "In our tests near 300 K, some in PBEsol, crystals that were too anharmonic for this method or had imaginary modes came out at 0.3 to 4 times the measured value."}, "notes": ["An element's sites are numbered in the order in which the structure lists them.", "Wavevectors q are in the reciprocal axes of the conventional cell.", "The vibrations are calculated without spin–orbit coupling, which can shift them with such heavy atoms."], "caution": "Some of these results are doubtful; see the notes after them.", "values": {"conductivity_W_per_m_K": null}, "structure": {"cell": {"a": 10.076, "b": 3.43, "c": 11.767}, "sites": [["Tl", "4c", 0.0769, 0.25, 0.3907], ["Tl", "4c", 0.0789, 0.25, 0.8917], ["Sr", "4c", 0.246, 0.25, 0.1514], ["O", "4c", 0.0864, 0.25, 0.5745], ["O", "4c", 0.2883, 0.25, 0.8211], ["O", "4c", 0.3748, 0.25, 0.5233], ["O", "4c", 0.4817, 0.25, 0.2795]], "relaxed_in": "r²SCAN", "starting_structure": "a measured one from the Crystallography Open Database"}, "ground_state": {"method": "r²SCAN", "program": "our DFT code", "energy_above_hull_meV_per_atom": 0, "magnetic_order": "none"}, "notes_on_the_results": {"notes": ["The conductivity isn't settled, since at 600 K the calculated widths of its phonons are on average 10.1% of their frequencies, and we trust this perturbation theory only up to 8%. The fitted force constants give no imaginary phonon.", "The solution itself came to 1.47 W/(m K), as a mean over directions. That and the figures below may be far off, and count as no values. In our tests, crystals that were too anharmonic mostly came out at 0.4 to 0.9 times their measured conductivities, but CuI at 4 times. The force constants were fitted to the forces in 50 randomly displaced supercells, with Born charges found by perturbation theory in our DFT code with r²SCAN.", "By direction, the solution came to 1.20 W/(m K) along a, 1.96 along b and 1.25 along c.", "The heat capacity is 2.75 MJ/(m³ K). In displacements as large as classical thermal motion's, the cubic forces are 27% of the harmonic ones. The strongest bonds set that figure, which says little of a loosely held atom. Over all the modes, most of which carry little heat, the phonons' widths are on average 10.1% of their frequencies. Four-phonon collisions make 14% of the scattering of those that carry the heat.", "Half of the heat is carried by phonons below 52 cm⁻¹, and nine tenths below 159, in a spectrum that reaches 541. Half is carried by free paths of over 4.8 nm, in modes that hold 1.5% of the heat capacity. Half is carried by phonons that are faster than 1.9 km/s, and half by those that live longer than 2.9 ps. These medians follow whichever modes still carry the heat, so more scattering can raise them.", "By frequency, in steps of 50 cm⁻¹ from zero, the shares of the heat are 45, 33, 11, 3, 1 and 2%, with 5% above 300. By branch, counted from the lowest at each wavevector, the first 6 carry 15, 18, 12, 5, 7 and 2%, and the other 78 together 41%.", "These are the 8 modes with the largest shares of the heat on this mesh of 195 wavevectors, each with its number of equivalent wavevectors, its frequency, speed and lifetime, and their joint share: branch 3 at q = (0, 1/13, 0), ×2, 34 cm⁻¹, 4.4 km/s, 8.9 ps, 3.3%; branch 3 at q = (1/5, 1/13, 0), ×4, 42 cm⁻¹, 4.0 km/s, 5.4 ps, 2.9%; branch 3 at q = (1/5, 0, 0), ×2, 28 cm⁻¹, 4.1 km/s, 10 ps, 2.8%; branch 2 at q = (1/5, 1/13, 1/3), ×8, 32 cm⁻¹, 2.2 km/s, 6.9 ps, 2.3%; branch 2 at q = (0, 1/13, 1/3), ×4, 27 cm⁻¹, 2.2 km/s, 11 ps, 2.0%; branch 5 at q = (1/5, 0, 1/3), ×4, 51 cm⁻¹, 3.3 km/s, 4.3 ps, 1.9%; branch 5 at q = (0, 1/13, 1/3), ×4, 52 cm⁻¹, 3.5 km/s, 3.4 ps, 1.7%; branch 2 at q = (1/5, 1/13, 0), ×4, 23 cm⁻¹, 2.3 km/s, 9.2 ps, 1.6%. The modes nearest Γ also stand for the longer waves that the mesh misses, so their shares, and those of the lowest frequencies, depend on the mesh.", "It would be 12% higher without four-phonon scattering, the same with one isotope of each element, and 1% lower by relaxation times, which treat every collision as resisting the flow. Tunnelling between modes gives 37% of it, or 0.55 W/(m K), which is left out of the shares of the heat above. Our own correction for the longest sound waves, which phono3py's mesh samples poorly, gives 8% of the conductivity. In grains of 100 nm, whose walls scatter every phonon, it is 1.38 W/(m K), or 94% as much. That includes 0.55 W/(m K) of tunnelling, which was calculated again with the walls' scattering added to the modes' widths. Of the heat in those grains, tunnelling aside, half is carried below 58 cm⁻¹ and nine tenths below 171, and the lowest three branches carry 40%. With tunnelling, the conductivity within such a grain is 1.11 W/(m K) along a, 1.84 along b and 1.18 along c. Tunnelling isn't calculated again for the mean values without four-phonon scattering and with one isotope of each element, but is held at 0.55 W/(m K).", "By the fitted force constants, the lowest optical mode at Γ is 45 cm⁻¹, moving the atoms mostly along b, with 94% of its kinetic energy on Tl (93% on Tl1); and the lowest mode of the waves that double the cell, at q = (0, 0, 1/2), is 29 cm⁻¹, moving the atoms mostly along b, with 78% of its kinetic energy on Tl (50% on Tl1 and 28% on Tl2) and 13% on Sr. Under 40 cm⁻¹ the fit can be off by tens of cm⁻¹, and can hide a weak instability. A mode can be low because its atoms are heavy, so these shares needn't show which atom is held most loosely.", "At 600 K its phonons are strongly damped. Heat then also shifts their frequencies, which is left out, and can change the value by a third or more.", "A separate calculation of its harmonic spectrum, by frozen waves, found no imaginary mode at its own wavevectors.", "The remaining notes are on the crystal's structure and ground state.", "Only estimates put some other structures of this formula higher, so one may still be lower. They rest partly on a stored DFT result in ABINIT's r²SCAN, shifted by a fit to the scale of our DFT code's r²SCAN, and partly on a structure that a learned potential relaxed, and DFT didn't.", "In r²SCAN, a gap as narrow as this crystal's is often half the real one, or less."]}, "run_times": {"this_property": ["Drawing of randomly displaced supercells: 4 s on 4 vCPUs (Intel Xeon).", "Our DFT code, r²SCAN single point, 54 runs: from 13 s (112 atoms, 7 k-points) to 4.4 min (140 atoms, 18 k-points) on 16 vCPUs, summing to 84 min.", "Our DFT code, r²SCAN DFPT permittivity and Born charges with their ground state (28 atoms, 96 k-points, further k-points of its own for the field's response): 8.4 min on 16 vCPUs (Intel Xeon).", "phono3py and FourPhonon, phonon Boltzmann transport with three-phonon scattering and randomly sampled four-phonon processes, after a fit of force constants to given forces (28 atoms, 195 three-phonon q-points): 5.4 min on 16 vCPUs (AMD EPYC).", "Together these used 26 vCPU-hours."]}}